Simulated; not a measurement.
{"formula": "Pr3TaO7", "space_group": "Cmcm", "property": "Bader charges", "method": {"name": "r²SCAN, with Bader's analysis of the density", "program": "our DFT code", "known_error": "In our tests on ten compounds of lanthanides with 4f in the core, our DFT code's charge on the lanthanide was 0.03 to 0.08 e higher than VASP's, and no other element's differed by more."}, "notes": ["Sites are numbered by element in the order of the structure's list, and are given only where an element's atoms differ by 0.05 e or more.", "A Bader charge is not an oxidation state: in a salt it's usually smaller, and in an alloy it also counts how the atoms share the space.", "Our own script averages the atoms' charges, and gives any maximum of the density on a bond between two like atoms of a non-metal or metalloid to those atoms.", "The values leave out spin–orbit coupling.", "The remaining notes are on the crystal's structure and ground state.", "A real form can lie above another if it is made at high pressure or temperature. DFT can also misrank two forms, as r²SCAN puts rutile above anatase, and hcp Co above bcc.", "Pr is calculated as trivalent, with its 4f electrons held in the core, so their moment and levels are left out. Its PAW file is pslibrary's, regenerated with an added f projector that was set by agreement with VASP.", "Pr's filled 4f level can really lie above the anions' bands, and narrow the gap greatly.", "The gap in r²SCAN is usually too narrow, unless a real 4f level lies inside it.", "The ground state's values with spin–orbit coupling are our DFT code's without it, plus the changes that VASP finds in r²SCAN, since our DFT code can't add it with our PAW files that hold 4f electrons in the core."], "caution": "The crystal's structure or ground state is in some doubt; see the notes after the results.", "structure": {"cell": {"a": 11.088, "b": 7.55, "c": 7.718}, "sites": [["Pr", "4a", 0, 0, 0], ["Pr", "8g", 0.2256, 0.2989, 0.25], ["Ta", "4b", 0, 0.5, 0], ["O", "4c", 0, 0.4327, 0.25], ["O", "8g", 0.1308, 0.0241, 0.25], ["O", "16h", 0.1251, 0.3148, 0.535]], "relaxed_in": "r²SCAN", "starting_structure": "a calculated one from the Materials Project"}, "values": {"mean_charges_e": {"Pr": 2.23, "Ta": 3.01, "O": -1.39}, "charges_of_unlike_sites_e": {"O1": -1.35, "O2": -1.43, "O3": -1.37}, "mean_basin_volumes_Å3": {"Pr": 17.2, "Ta": 8.9, "O": 14.4}}, "ground_state": {"method": "r²SCAN", "program": "our DFT code", "energy_above_hull_meV_per_atom": 6, "magnetic_order_without_4f_moments": "none"}, "notes_on_the_results": {"notes": ["The remaining notes are on the crystal's structure and ground state.", "The crystal lies 6 meV per atom above another structure of this formula, one built by analogy with a form of Nd₃TaO₇, in space group Pnma."]}, "run_times": {"this_property": ["Our DFT code, r²SCAN single point with Bader charges (22 atoms, 128 k-points): 61 s on 4 vCPUs (AMD EPYC)."]}}